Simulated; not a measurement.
{"formula": "FeAsTe", "space_group": "P2_1/c", "property": "infrared spectrum", "method": {"name": "r²SCAN, from the harmonic vibrations at Γ and the Born charges", "program": "dft", "known_error": "In our tests of r²SCAN on 200 measured infrared and Raman lines of 41 crystals, half of the frequencies were within 1.6% and nine in ten within 7%, soft ones worst, but no intensity was compared with a measurement."}, "notes": ["By symmetry, the optical modes are 9Ag + 9Bg, seen in Raman spectra alone; and 8Au + 7Bu, seen in infrared spectra alone.", "The lines are at their harmonic, transverse frequencies. Stability away from Γ wasn't calculated. Only some are described one by one, mostly the strongest. Intensities are areas, averaged over directions and for a mole of the formula as it's written. A relative one has the largest as 100, and is null where symmetry forbids the line. Brackets give the direction of the field that is absorbed. Only the main shares of the kinetic energy are given. A line with no motion named may still stretch bonds.", "The values leave out spin–orbit coupling."], "caution": "Some of these results are doubtful; see the notes after them.", "values": {"infrared_active_lines": 15, "strongest_line_cm-1": 283, "its_intensity_km_per_mol": 707, "total_intensity_km_per_mol": 2196, "highest_polar_longitudinal_frequency_cm-1": 353, "lines": [{"frequency_cm-1": 103, "symmetry": "Ag", "relative_intensity": null, "raman_active": true, "kinetic_energy": "Te 71%, As 24%"}, {"frequency_cm-1": 198, "symmetry": "Bu (⊥ b)", "relative_intensity": 9, "raman_active": false, "kinetic_energy": "As 85%"}, {"frequency_cm-1": 202, "symmetry": "Bu (⊥ b)", "relative_intensity": 8, "raman_active": false, "kinetic_energy": "Te 48%, As 35%, Fe 17%"}, {"frequency_cm-1": 213, "symmetry": "Au (∥ b)", "relative_intensity": 7, "raman_active": false, "kinetic_energy": "As 60%, Te 29%"}, {"frequency_cm-1": 252, "symmetry": "Au (∥ b)", "relative_intensity": 16, "raman_active": false, "kinetic_energy": "Fe 88%", "motion": "stretches Fe–As"}, {"frequency_cm-1": 256, "symmetry": "Au (∥ b)", "relative_intensity": 18, "raman_active": false, "kinetic_energy": "Fe 82%, As 16%", "motion": "stretches Fe–As"}, {"frequency_cm-1": 265, "symmetry": "Bu (⊥ b)", "relative_intensity": 6, "raman_active": false, "kinetic_energy": "Fe 97%", "motion": "stretches Fe–As"}, {"frequency_cm-1": 283, "symmetry": "Bu (⊥ b)", "relative_intensity": 100, "raman_active": false, "kinetic_energy": "Fe 69%, As 28%", "motion": "stretches Fe–As"}, {"frequency_cm-1": 309, "symmetry": "Bu (⊥ b)", "relative_intensity": 89, "raman_active": false, "kinetic_energy": "Fe 59%, As 40%", "motion": "stretches Fe–As"}, {"frequency_cm-1": 324, "symmetry": "Au (∥ b)", "relative_intensity": 45, "raman_active": false, "kinetic_energy": "Fe 68%, As 31%", "motion": "stretches Fe–As"}], "all_absorbing_lines_cm-1": [132, 139, 167, 180, 184, 196, 198, 202, 213, 252, 256, 265, 283, 309, 324], "their_relative_intensities": [0, 2, 0, 5, 4, 0, 9, 8, 7, 16, 18, 6, 100, 89, 45]}, "structure": {"cell": {"a": 6.201, "b": 6.102, "c": 6.226, "beta": 114.13}, "sites": [["Fe", "4e", 0.2146, 0.0094, 0.2078], ["As", "4e", 0.1431, 0.1478, 0.8376], ["Te", "4e", 0.3464, 0.6284, 0.1342]], "relaxed_in": "r²SCAN", "starting_structure": "a calculated one from the Materials Project"}, "ground_state": {"method": "r²SCAN", "program": "dft", "energy_above_hull_meV_per_atom": 0, "magnetic_order": "none"}, "notes_on_the_results": {"notes": ["The second strongest line, at 309 cm⁻¹, is 89% as strong as the strongest, so a small error could make them change places.", "The Born charges, as means over directions and each element's atoms, are −5.57 for Fe, 3.36 for As and 2.21 for Te.", "The remaining notes are on the crystal's structure and ground state.", "Without spin–orbit coupling, a narrow gap in r²SCAN of a compound of Sb, Te, Hg or Tl can be too wide as well as too narrow."]}, "run_times": {"this_property": ["r²SCAN DFPT Γ-point phonons, permittivity and Born charges with their ground state (12 atoms, 5×5×5 k-mesh, 10×10×10 k-mesh for the field's response in a reduced basis): 12 min on 16 vCPUs (AMD EPYC)."]}}